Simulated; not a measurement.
{"formula": "YIr2Sn2", "space_group": "P4/nmm", "property": "Bader charges", "method": {"name": "r²SCAN, with Bader's analysis of the density", "program": "our DFT code", "known_error": "In our tests on over 100 crystals, our DFT code's and VASP's mean charges of an element differed by 0.01 e in the median, and by about 0.3 e at most, in perchlorates, where our DFT code's match a calculation with all the electrons."}, "notes": ["Sites are numbered by element in the order of the structure's list, and are given only where an element's atoms differ by 0.05 e or more.", "A Bader charge is not an oxidation state: in a salt it's usually smaller, and in an alloy it also counts how the atoms share the space.", "Our own script averages the atoms' charges, and gives any maximum of the density on a bond between two like atoms of a non-metal or metalloid to those atoms.", "Electrons between the atoms, as in an electride, count as an atom's unless the density has a maximum there.", "The values leave out spin–orbit coupling."], "structure": {"origin_choice": 2, "cell": {"a": 4.367, "c": 10.993}, "sites": [["Y", "2c", 0.25, 0.25, 0.2424], ["Ir", "2a", 0.75, 0.25, 0], ["Ir", "2c", 0.25, 0.25, 0.6364], ["Sn", "2b", 0.75, 0.25, 0.5], ["Sn", "2c", 0.25, 0.25, 0.8682]], "relaxed_in": "r²SCAN", "starting_structure": "a calculated one from the Alexandria database"}, "values": {"mean_charges_e": {"Y": 1.84, "Ir": -1.42, "Sn": 0.5}, "charges_of_unlike_sites_e": {"Ir1": -1.1, "Ir2": -1.74, "Sn1": 0.55, "Sn2": 0.45}, "mean_basin_volumes_Å3": {"Y": 16.6, "Ir": 25.4, "Sn": 18.8}}, "ground_state": {"method": "r²SCAN", "program": "our DFT code", "energy_above_hull_meV_per_atom": 84, "magnetic_order": "none"}, "run_times": {"this_property": ["Our DFT code, r²SCAN single point with Bader charges (10 atoms, 384 k-points): 53 s on 4 vCPUs (Intel Xeon)."]}}